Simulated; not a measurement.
{"title": "F• breaking the Ge–Ge back bond of (*Ge)(*GeF)₂GeF, on Ge(110), with one F on each top Ge atom", "sort": "a radical's attack on a back bond", "process": "chemical etching, by neutral molecules or atoms in a vacuum, with no ions, light or solvent", "equation": "(*Ge)(*GeF)₂GeF + F(g) → (*GeF)₂GeF₂ + *Ge•", "notation": "A star marks an atom that is bound to the rest of the solid, a dot a dangling bond, and (g) one molecule or atom in the gas.", "surface": "Ge(110), with one F on each top Ge atom. It was made from the H-ended face, with F in place of each H.", "molecules": ["F, fluorine atom"], "series": [{"series": "A radical breaks one of a surface atom's bonds (the surface: Ge(110), with one F on each top Ge atom; the site: 1; the bond: to *Ge (a back bond); the atom's end groups: F; the atom's bonds to the solid: 3; the atom that the radical attacks: the reacting one)", "what_changes": "the etchant", "here": "F"}, {"series": "A radical breaks one of a surface atom's bonds (the etchant: F; the surface: Ge(110), with one F on each top Ge atom; the site: 1; the atom's end groups: F; the atom's bonds to the solid: 3; the atom that the radical attacks: the reacting one; the kind of bond: one to the solid)", "what_changes": "the bond", "here": "to *Ge (a back bond)"}, {"series": "A radical breaks one of a surface atom's bonds (the etchant: F; the atom's end groups: F; the atom's bonds to the solid: 3; the atom that the radical attacks: the reacting one; the kind of bond: one to the solid)", "what_changes": "the surface and its site, and where an atom has unlike bonds the one that breaks", "here": "Ge(110), with one F on each top Ge atom; site 1; (*Ge)(*GeF)₂GeF; bond to *Ge (a back bond)"}, {"series": "A radical breaks one of a surface atom's bonds (the etchant: F; the surface: Ge(110), with one F on each top Ge atom; the site: 1; the atom's end groups at first: F; the atom that the radical attacks: the reacting one; the kind of bond: one to the solid; the earlier steps' gas: F₂)", "what_changes": "the number of earlier steps on that atom, and where an atom has unlike bonds the one that breaks", "here": "0, (*Ge)(*GeF)₂GeF, bond to *Ge (a back bond)"}], "method": {"slab": "The slab was cut from the bulk crystal, with 5 atomic layers and an H-capped back. The lowest layer and its H are held. For this record DFT relaxed all but the 24 held atoms of the slab's 84 (Ge₆₀H₁₂F₁₂), in a periodic cell of 12.00 by 11.31 Å at 90° (1.36 nm²) that is 25 Å high.", "dft": "Plane-wave PAW DFT, with a cutoff of 570 eV (around which the plane waves fade out), a 2×2 mesh of k-points shifted from Γ by 0.5 and 0.5 of a step, Gaussian smearing of 0.01 eV and a dipole correction. Each gas is one molecule in a box, at the same cutoff. Structures were converged on r²SCAN+rVV10's own forces, to 0.03 eV/Å unless a doubt says otherwise, by our optimiser, in which a learned potential only chooses the next point. Each energy is then a single point with a search for lower electronic states, magnetic ones included. The values in HSE06-D3(BJ), rev-vdW-DF2 and RPBE are such single points on r²SCAN+rVV10's structures, and not those methods' own minima or saddles. RPBE has no dispersion term, so can put a state that dispersion binds, as it does a large adsorbed molecule, far too high.", "search": "Paths were searched with the potential PET-MAD (PET-MAD-S 1.6, learned from r²SCAN without spin), with D3(BJ) added. From 1 choice of reacting atoms it relaxed 80 poses with the bonds half made, tried to climb from 1 of them to saddles, and drove the bonds from 10 other starts, and found 3 paths, repeats included. One of the lowest paths was then tried in DFT. A lower path, or another reaction altogether, may exist. Any barrier between the gas and the path's start wasn't searched for in DFT. Beside those counts, a second search from 21 new starts, with another learned potential, offered DFT no further path. Paths that begin after some other reaction were refused. That was so for 8 of the first search's tries, so another reaction may come first. The lowest product was also sought by a second search, from new starts.", "clusters": "A value “on a cluster” is the slab's in HSE06-D3(BJ), plus the named method's less HSE06-D3(BJ)'s on H15F2Ge7, which is cut from each structure around the reacting atoms, with H on its 15 cut bonds. A gas is its own cluster. Those runs are the DFT code's, all-electron and scalar-relativistic, with the functionals in x2c-TZVPPall with added diffuse functions, and with no counterpoise correction. Whatever the cluster leaves out, such as most of a molecule's binding by dispersion, stays the hybrid's. As a test of the cut, the change from r²SCAN+rVV10 to HSE06-D3(BJ) in the reaction energy differs by 0.10 eV between cluster and slab, or 3% of that value.", "zero_point_terms": "They are harmonic, from the vibrations of 9 atoms at and around the reacting bonds, with all the others held.", "warnings": "The optimiser's points go through the program's interface for dynamics, which can warn of a trajectory's energy whenever the search jumps to an unrelated structure. A real change of electronic state at a given structure shows against its single point, and is then listed as a doubt."}, "known_errors": ["For five abstractions of H from silanes and germane by H or Br atoms in the gas, whose measured activation energies are 0.03 to 0.22 eV, r²SCAN+rVV10 and HSE06-D3(BJ) gave no barrier, and CCSD(T) on r²SCAN+rVV10's paths was 67% too low, so all missed our mark. The highest step of one atom's removal didn't predict the measured activation energies of eight whole etches of Si and SiO₂, and missed our mark. Three of those, all by halogens or their atoms, had a stage for which no path to a stable product was found, and the other five were off by 0.8 eV on average (about 80%).", "In a random 44 steps with a whole barrier, a harder search from another seed moved that by a mean 0.04 eV (3%), and lowered no highest saddle by over 0.05 eV, but in two it found only a barrier 0.3 or 0.5 eV (5 or 48%) higher. Of eight with a partial or stray path, it lowered one by 1.05 eV (75% of those barriers' mean). Of 11 with no barrier, it gave a saddle in one. ", "Energies are electronic ones, extrapolated to no smearing, with no zero-point, thermal or entropy terms and no spin–orbit coupling. They hold for this slab and coverage, and the slab's size wasn't varied for this case."], "doubts": ["Semilocal DFT spreads an unpaired electron too widely, which usually lowers a radical's barriers, and can remove them."], "reacting_bonds": {"mechanism_searched": "The radical binds to the reacting Ge atom, and the bond parts. An attack on the bond's other atom is another step.", "site_and_mechanism": "directly", "bonds_to_form": ["Ge49–F85"], "bonds_to_break": ["Ge49–Ge45"]}, "outcome": "No barrier was found along this path. DFT followed it downhill to the reacted state. It starts 0.20 eV below the reactants apart, with the gas's nearest atom 3.1 Å from one of the surface's.", "values": [{"quantity": "barrier from the path's start to its end", "definition": "No saddle was found, in r²SCAN+rVV10. The other methods didn't test that.", "eV": {"r²SCAN+rVV10": 0.0}}, {"quantity": "reaction energy", "definition": "The energy of the path's end less that of the reactants apart. It's negative where the step releases energy. The product is the minimum in which this path ends, and may not be the lowest.", "eV": {"r²SCAN+rVV10": -3.03, "HSE06-D3(BJ)": -2.71, "rev-vdW-DF2": -3.26, "RPBE": -2.87, "ωB97M-V on a cluster": -2.86}, "agreement": "The slab's 3 methods with dispersion agree on the sign, and span 0.55 eV, or 18% of r²SCAN+rVV10's value. RPBE, without dispersion, has the same sign as r²SCAN+rVV10.", "zero_point_term_to_add_eV": {"r²SCAN+rVV10": 0.04}}], "notes": ["A separate search over sites and conformers found no product of this equation alone that lies more than 0.05 eV below this path's."], "states": {"about": "All of these are r²SCAN+rVV10's, unless a key names another method. An atom's number is its place in the cell, and a bonded neighbour is any atom within about 1.3 times the sum of the covalent radii, which at a saddle can be a mere contact. Energies count from the surface before the step, with any arriving gas far away. Bader's charges are left out where their basins were doubtful, and on a slab with covalent bonds between like atoms, where their signs can mislead. Löwdin's are on another scale, and are too positive by the electrons that their orbitals miss, as their mean shows. Atoms' moments are Hirshfeld's. A slab's gap and edges are those of the whole thin slab at its k-points, surface states and underside included, so they aren't the material's own. Those points omit Γ, so they can overstate even the slab's gap, and serve only to compare states. The dipole is the whole cell's, and is positive where its positive end is on top.", "in_order": [{"state": "the surface before the step", "is": "a minimum", "lengths_Å": {"Ge49–Ge45": 2.45}, "bonded_neighbours_Å": {"Ge45": "Ge28 2.45, Ge37 2.45, Ge39 2.45, Ge49 2.45", "Ge49": "F73 1.73, Ge57 2.43, Ge55 2.43, Ge45 2.45"}, "loewdin_charges_e": {"Ge45": -0.01, "Ge49": 0.57, "mean of all atoms": 0.03}, "gap_eV": {"r²SCAN+rVV10": 2.06, "HSE06-D3(BJ)": 2.45}, "band_edges_from_the_vacuum_eV": {"r²SCAN+rVV10": {"highest_filled": -7.53, "lowest_empty": -5.47}, "HSE06-D3(BJ)": {"highest_filled": -7.82, "lowest_empty": -5.37}}, "dipole_e_Å": -1.92}, {"state": "the arriving gas", "is": "an atom of F", "bonded_neighbours_Å": {"F85": "none"}, "loewdin_charges_e": {"F85": 0.0, "mean of all atoms": 0.0}, "moments_muB": {"molecule": 1.0, "F85": 1.0}}, {"state": "the path's start", "is": "no minimum, but the point from which DFT's free relaxation began, as the potential's search placed it", "energy_eV": -0.2, "lengths_Å": {"Ge49–F85": 3.48, "Ge49–Ge45": 2.48}}, {"state": "the path's end", "is": "a minimum", "energy_eV": -3.03, "lengths_Å": {"Ge49–F85": 1.71, "Ge49–Ge45": 3.77}, "bonded_neighbours_Å": {"Ge45": "Ge37 2.45, Ge39 2.45, Ge28 2.45", "Ge49": "F85 1.71, F73 1.75, Ge57 2.45, Ge55 2.45", "F85": "Ge49 1.71"}, "loewdin_charges_e": {"Ge45": 0.05, "Ge49": 1.1, "F85": -0.43, "mean of all atoms": 0.03}, "moments_muB": {"cell": 1.0, "Ge45": 0.47}, "gap_eV": {"r²SCAN+rVV10": 0.87, "HSE06-D3(BJ)": 1.23}, "dipole_e_Å": -1.92}]}, "structures": {"about": "Positions in Å of the reacting groups and the atoms that hold them, with the vacuum along +z. The minima and saddles are r²SCAN+rVV10's. The slab is periodic in its plane, so two bonded atoms may be printed a cell apart.", "the path's start": "Ge28 6.00 1.41 11.23; Ge37 4.01 -1.41 13.24; Ge39 7.99 -1.41 13.24; Ge45 6.00 0.04 13.26; Ge49 6.00 1.45 15.30; Ge55 3.99 2.82 15.25; Ge57 8.01 2.82 15.25; F73 6.00 0.29 16.58; F85 6.00 2.64 18.57", "the path's end": "Ge28 6.00 1.40 11.22; Ge37 4.03 -1.43 13.27; Ge39 7.97 -1.43 13.27; Ge45 6.00 0.01 13.23; Ge49 6.00 2.21 16.30; Ge55 3.90 2.99 15.29; Ge57 8.10 2.99 15.29; F73 6.00 0.47 16.08; F85 6.00 2.40 18.00"}, "run_times": ["r²SCAN+rVV10 relaxation, with the learned potential PET-MAD choosing the steps, 4 runs (84 to 85 atoms): 72 to 1,338 s each on 16 vCPUs (AMD EPYC, Intel Xeon).", "r²SCAN+rVV10 single point, with a search for lower electronic states, 6 runs (84 to 85 atoms): 165 to 1,336 s each on 16 vCPUs (AMD EPYC, Intel Xeon).", "search for the step's paths with the learned potential PET-MAD and D3(BJ) (85 atoms): 301 s on 16 vCPUs (AMD EPYC).", "starts for a second search with the learned potential PET-MAD and D3(BJ) (85 atoms): 164 s on 8 vCPUs (AMD EPYC).", "searches for saddles and their ends with a learned potential, and not DFT (85 atoms): 37 s on one shared H100.", "r²SCAN+rVV10 relaxation of a molecule in the DFT code, with the learned potential PET-MAD choosing the steps (1 atoms): 19 s on 8 vCPUs (AMD EPYC).", "r²SCAN+rVV10 single point of a molecule in the DFT code, with a search for lower electronic states (1 atoms): 22 s on 8 vCPUs (AMD EPYC).", "r²SCAN+rVV10 search for saddles and their ends in the DFT code, with the learned potential PET-MAD choosing the steps (85 atoms): 2,764 s on 16 vCPUs (AMD EPYC).", "search for the lowest product with the learned potential PET-MAD and D3(BJ) (85 atoms): 186 s on 16 vCPUs (AMD EPYC).", "first guesses at the step's saddles with the learned potential PET-MAD and D3(BJ) (85 atoms): 142 s on 16 vCPUs (AMD EPYC).", "relaxations with a learned potential, and not DFT (85 atoms): 14 s on one shared H100.", "checks of the proposed structures with the learned potential PET-MAD and D3(BJ) (85 atoms): 16 s on 8 vCPUs (AMD EPYC).", "rev-vdW-DF2 single point of a molecule in the DFT code, with a search for lower electronic states (1 atoms): 17 s on 8 vCPUs (AMD EPYC).", "RPBE single point of a molecule in the DFT code, with a search for lower electronic states (1 atoms): 8 s on 8 vCPUs (AMD EPYC).", "HSE06-D3(BJ) single point of a molecule in the DFT code, with a search for lower electronic states (1 atoms): 10 s on 8 vCPUs (AMD EPYC).", "rev-vdW-DF2 single point, with a search for lower electronic states, 2 runs (84 to 85 atoms): 173 to 494 s each on 16 vCPUs (AMD EPYC 9755, Intel Xeon).", "RPBE single point, with a search for lower electronic states, 2 runs (84 to 85 atoms): 187 to 558 s each on 16 vCPUs (Intel Xeon).", "HSE06-D3(BJ) single point, with a search for lower electronic states, 2 runs (84 to 85 atoms): 27 to 31 s each on one H100.", "r²SCAN+rVV10 force constants by finite differences in the DFT code, 2 runs (84 to 85 atoms): 1,065 to 3,356 s each on 16 vCPUs (Intel Xeon).", "r²SCAN+rVV10 force constants by finite differences in the DFT code (1 atoms): 24 s on 8 vCPUs (AMD EPYC).", "single points of a molecule or a capped cluster in HSE06-D3(BJ), ωB97M-V, r²SCAN+rVV10, in a triple-zeta basis, in the DFT code, 3 runs (1 to 24 atoms): 3 to 139 s each on 8 vCPUs (AMD EPYC, Intel Xeon)."]}